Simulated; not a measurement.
{"formula": "SrMnGe2O6", "space_group": "C2/c", "property": "lattice thermal conductivity", "of": {"temperature_K": 300}, "method": {"name": "the phonons' Boltzmann equation with three-phonon, four-phonon and isotope scattering but none by spins, and wave-like tunnelling between branches, on forces from r²SCAN+U", "program": "The DFT code, phono3py 4.13 and FourPhonon 1.3, with our own scripts for the force constants", "known_error": "In our test of r²SCAN near 300 K on 44 crystals that are bonded in three dimensions, it lay typically 13% above single crystals' measured values and 50% above polycrystals', and one in ten was off by a factor of 2. None of those was a metal or a magnet, or held hydrogen."}, "notes": ["The crystal is taken as perfectly ordered, and any mixing of its elements on one kind of site, as in a solid solution, would usually lower the conductivity, and greatly if their masses differ widely.", "The conductivity is a mean over directions, for the perfect lattice as it is at 0 K, whether or not that survives to this temperature.", "The force constants were fitted to the forces in 36 randomly displaced supercells, with Born charges found by perturbation theory with PBEsol+U, on the crystal as relaxed in that, with a U of 3.9 eV on Mn.", "The forces are those of the antiferromagnetic state that was calculated, at 0 K. Heat that the spins carry is left out, and so is their scattering of phonons. That scattering would lower the lattice's part, above all where the spins are disordered. In our test at 300 K, MnF₂, MnO and MnTe, and NiO and Fe₂O₃ with a U, came out at 0.7 to 1.4 times their measured conductivities, but Cr₂O₃ at 3.4 times.", "The strongest bonds set the cubic forces' share, which says little of a loosely held atom.", "The carriers' medians are weighted by the heat that each mode carries, and that of the free path needn't be the product of the other two. These medians follow whichever modes still carry the heat, so more scattering can raise them.", "Branches are counted from the lowest at each wavevector.", "The phonons' mesh has 350 wavevectors, and a listed mode's share of the heat is that of all its equivalent wavevectors together. The modes nearest Γ also stand for the longer waves that the mesh misses, so their shares, and those of the lowest frequencies, depend on the mesh.", "Tunnelling between branches is in the conductivity, and is left out of the shares of the heat and of the medians.", "The heat capacity and the diffusivity too are the vibrations' alone.", "Wavevectors q are in the reciprocal axes of the conventional cell.", "The remaining notes are on the crystal's structure and ground state.", "In our tests on oxides of divalent Mn or Ni, the gap in r²SCAN with a U was mostly too narrow, by up to 1.8 eV.", "r²SCAN+U can choose the wrong magnetic order, or give one to a crystal that really has none."], "values": {"conductivity_W_per_m_K": 4.5, "conductivity_by_axis_W_per_m_K": {"a": 4.6, "b": 3.9, "c": 5.0}, "principal_conductivities_W_per_m_K": [3.9, 4.6, 5.2], "isotopically_pure_conductivity_W_per_m_K": 4.6, "conductivity_in_100_nm_grains_W_per_m_K": 3.2, "conductivity_by_axis_within_one_100_nm_grain_W_per_m_K": {"a": 3.1, "b": 2.7, "c": 3.7}, "frequency_below_which_heat_is_carried_in_100_nm_grains_cm-1": {"50%": 72, "90%": 231}, "percent_of_heat_by_the_lowest_three_branches_in_100_nm_grains": 59, "lattice_thermal_diffusivity_mm2_per_s": 1.9, "isochoric_heat_capacity_MJ_per_m3_K": 2.42, "heat_carriers": {"median_free_path_nm": 32, "median_speed_km_per_s": 2.9, "median_lifetime_ps": 11, "percent_of_heat_capacity_that_carries_half_the_heat": 0.67}, "frequency_below_which_heat_is_carried_cm-1": {"50%": 55, "90%": 187}, "percent_of_heat_by_frequency_cm-1": {"0 to 50": 42, "50 to 100": 35, "100 to 150": 9, "150 to 200": 6, "200 to 250": 3, "250 to 300": 1, "over 300": 5}, "percent_of_heat_by_branch": {"1": 27, "2": 23, "3": 21, "4": 5, "5": 2, "6": 2, "7 to 60": 20}, "modes_that_carry_the_most_heat": [{"branch": 3, "at": "q = (1/5, 0, 0)", "equivalent_wavevectors": 2, "frequency_cm-1": 40, "speed_km_per_s": 5.8, "lifetime_ps": 43, "percent_of_heat": 4.8}, {"branch": 3, "at": "q = (0, 0, 1/7)", "equivalent_wavevectors": 2, "frequency_cm-1": 55, "speed_km_per_s": 5.8, "lifetime_ps": 22, "percent_of_heat": 3.4}, {"branch": 3, "at": "q = (0, 1/5, 0)", "equivalent_wavevectors": 2, "frequency_cm-1": 37, "speed_km_per_s": 5.2, "lifetime_ps": 33, "percent_of_heat": 3.3}, {"branch": 1, "at": "q = (1/5, 1/5, 0)", "equivalent_wavevectors": 4, "frequency_cm-1": 26, "speed_km_per_s": 2.6, "lifetime_ps": 67, "percent_of_heat": 2.9}, {"branch": 1, "at": "q = (0, 1/5, 0)", "equivalent_wavevectors": 2, "frequency_cm-1": 22, "speed_km_per_s": 2.9, "lifetime_ps": 67, "percent_of_heat": 2.2}, {"branch": 3, "at": "q = (1/5, 1/5, 0)", "equivalent_wavevectors": 4, "frequency_cm-1": 57, "speed_km_per_s": 5.4, "lifetime_ps": 11, "percent_of_heat": 2.0}, {"branch": 1, "at": "q = (0, 1/5, 1/7)", "equivalent_wavevectors": 4, "frequency_cm-1": 34, "speed_km_per_s": 3.0, "lifetime_ps": 32, "percent_of_heat": 2.0}, {"branch": 2, "at": "q = (1/5, 0, −1/7)", "equivalent_wavevectors": 2, "frequency_cm-1": 32, "speed_km_per_s": 3.1, "lifetime_ps": 46, "percent_of_heat": 2.0}], "heat_capacity_weighted_anharmonic_linewidth_percent_of_frequency": 2.0, "cubic_forces_at_classical_thermal_displacements_percent_of_harmonic": 16, "four_phonon_percent_of_heat_carrying_phonons_scattering": 5, "tunnelling_percent_of_conductivity": 9}, "structure": {"cell": {"a": 10.395, "b": 9.42, "c": 5.529, "beta": 104.74}, "sites": [["Sr", "4e", 0, 0.1914, 0.25], ["Mn", "4e", 0, 0.5936, 0.25], ["Ge", "8f", 0.2178, 0.0953, 0.7812], ["O", "8f", 0.1108, 0.413, 0.1392], ["O", "8f", 0.142, 0.2544, 0.6823], ["O", "8f", 0.1465, 0.0219, 0.0181]], "relaxed_in": "r²SCAN+U (U = 1.7 eV on Mn)", "starting_structure": "a calculated one from the Materials Project"}, "ground_state": {"method": "r²SCAN+U", "program": "dft", "energy_above_hull_meV_per_atom": 0, "magnetic_order": "antiferromagnetic"}, "notes_on_the_results": {"notes": ["The direction of the lowest principal value lies along b.", "The conductivity would be 5% higher without four-phonon scattering, and unchanged in the relaxation-time approximation.", "Our own correction for the longest sound waves, which phono3py's mesh samples poorly, gives 15% of the conductivity.", "The grains' walls are taken to scatter every phonon. The conductivity in grains includes 0.42 W/(m K) of tunnelling, which was calculated again with the walls' scattering added to the modes' widths. The values by axis within one grain include tunnelling.", "Tunnelling isn't calculated again for the mean values without four-phonon scattering and with one isotope of each element, but is held at 0.42 W/(m K).", "By the fitted force constants, the lowest optical mode at Γ is 68 cm⁻¹, with 50% of its kinetic energy on Sr, 35% on Ge and 12% on O; and the lowest mode of the waves that double the cell, at q = (1/2, 1/2, 0), is 52 cm⁻¹, with 36% of its kinetic energy on Ge, 31% on Sr, 19% on O and 14% on Mn. A mode can be low because its atoms are heavy, so these shares needn't show which atom is held most loosely.", "A separate calculation of its harmonic spectrum, by frozen waves, found no imaginary mode at its own wavevectors."]}, "run_times": {"this_property": ["Drawing of randomly displaced supercells: 4 s on 4 vCPUs (AMD EPYC).", "r²SCAN+U single point, 40 runs (spin-polarised): from 58 s (120 atoms, 6 k-points) to 4.4 min (200 atoms, 9 k-points) on 16 vCPUs (AMD EPYC), summing to 68 min.", "PBEsol+U single point, 2 runs (40 atoms, spin-polarised): 31 s (20 k-points) and 2.7 min (72 k-points) on 4 vCPUs.", "PBEsol+U relaxation (40 atoms, 20 k-points, spin-polarised, 6 steps): 57 s on 4 vCPUs (AMD EPYC 9R14).", "PBEsol+U single point with band energies, 2 runs (40 atoms, 72 k-points, spin-polarised): 85 s (bands at 27 k-points) and 7.3 min (bands at 59 k-points) on 4 vCPUs.", "PBEsol+U DFPT permittivity and Born charges with their ground state (40 atoms, 36 k-points, further k-points of its own for the field's response, spin-polarised): 2.0 min on 16 vCPUs (AMD EPYC).", "phono3py and FourPhonon, phonon Boltzmann transport with three-phonon scattering and randomly sampled four-phonon processes, after a fit of force constants to given forces (20 atoms, 350 three-phonon q-points): 7.9 min on 16 vCPUs (AMD EPYC).", "Together these used 22 vCPU-hours."]}}